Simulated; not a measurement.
{"formula": "BaSr2LaRh", "space_group": "P4/mmm", "property": "orbital make-up of the electronic states", "method": {"name": "r²SCAN, with Löwdin's projections of the states", "program": "our DFT code", "known_error": "In our tests on 61 crystals, our DFT code and VASP agreed within 0.05 eV on a centre and 1 point on a share nine times in ten, but another choice of orbitals often changes a share by 10 to 60% of itself, and typically moves a centre by 0.1 eV, or by 0.3 for an early metal's d and 0.7 for a metal's p."}, "notes": ["Our DFT code projects the states on free atoms' orbitals, made orthogonal by Löwdin's method, and our own script averages over energy, so counts and shares are approximate.", "A shell's centre is the mean energy of the middle 80% of its filled states, over all its element's atoms, and its marks are the means around their 10% and 90% points. Its count includes its share of the bonds, so a formally empty shell has one too.", "Energies are from the Fermi level, and states are counted down to −12 eV, or −17 for Ba 5p and La 5d. A shell may have gaps between its marks, so its centre is a mean and needn't be a level. Weight in a distant band can pull a mark far out, and the centre too.", "Densities of states are of both spins, and are converged to about 5%, except beside narrow peaks and in dips. Those at the Fermi level are averaged over about 0.1 eV, so beside a steep edge they take in its tail.", "The rest of the states lies in shells that aren't named, such as most elements' outer s, or in no orbital, as between the atoms. Most metals' empty p shells aren't projected on, so their neighbours' counts and shares take in part of that weight.", "The empty d shells of Ba and Sr are projected on for the shares, and not for the counts.", "The d shells of Ba, Sr and La are wide enough to take in part of the neighbours' states, so their weight in the filled states and at the Fermi level can be too high.", "The f shell of La is empty in the free atom, so its count is mixed in from other states, and its weight in the filled states and at the Fermi level depends much on the projection.", "These states are calculated without spin–orbit coupling, which would split Ba 5p."], "caution": "The crystal's structure or ground state is in some doubt; see the notes after the results.", "structure": {"cell": {"a": 6.257, "c": 5.452}, "sites": [["Ba", "1a", 0, 0, 0], ["Sr", "2e", 0, 0.5, 0.5], ["La", "1c", 0.5, 0.5, 0], ["Rh", "1d", 0.5, 0.5, 0.5]], "relaxed_in": "r²SCAN", "starting_structure": "a calculated one from the Alexandria database"}, "values": {"filled_shells": {"Ba 5p": {"electrons_per_atom": 6.0, "centre_eV": -14.74, "lower_mark_eV": -14.8, "upper_mark_eV": -14.7}, "La 5d": {"electrons_per_atom": 2.4, "centre_eV": -1.41, "lower_mark_eV": -2.8, "upper_mark_eV": -0.2}, "La 4f": {"electrons_per_atom": 0.2, "centre_eV": -1.83, "lower_mark_eV": -2.5, "upper_mark_eV": -0.4}, "Rh 4d": {"electrons_per_atom": 8.7, "centre_eV": -2.2, "lower_mark_eV": -2.7, "upper_mark_eV": -1.6}}, "states_at_the_fermi_level_per_eV_per_atom": 0.82, "mean_states_per_eV_per_atom_in_ranges_from_the_fermi_level": {"−1.5 to 0 eV": 0.83, "−0.3 to 0 eV": 0.94, "0 to 0.3 eV": 0.81, "0 to 1.5 eV": 1.33}, "shares_at_the_fermi_level_percent": {"La 5d": 28, "Sr 4d": 23, "Ba 5d": 22, "Rh 4d": 3, "La 4f": 2, "the rest": 23}, "states_at_the_fermi_level_per_eV_per_atom_of_its_element": {"Ba 5d": 0.9, "Sr 4d": 0.46, "La 5d": 1.15, "La 4f": 0.067, "Rh 4d": 0.13}}, "ground_state": {"method": "r²SCAN", "program": "our DFT code", "energy_above_hull_meV_per_atom": 109, "magnetic_order": "ferromagnetic"}, "notes_on_the_results": {"notes": ["Within 1.5 eV of the Fermi level the density of states, per eV and atom and averaged over about 0.1 eV, is highest (1.93) at +1.20 eV. Within 1.5 eV of the Fermi level it is lowest (0.50) at the lower end of that range.", "The remaining notes are on the crystal's structure and ground state.", "DFT often gives a metal weak moments that the real one lacks, so this one's may not be real."]}, "run_times": {"this_property": ["Our DFT code, r²SCAN single point with density of states, 4 runs (5 atoms, 252 k-points, 1,452-point k-mesh for the density of states, spin-polarised): 47 to 69 s each on 16 vCPUs (Intel Xeon), summing to 3.9 min.", "Of these, the runs added for the analysis of the shells (methods run: r²SCAN) used 30 vCPU-minutes.", "Of these, the runs added for the analysis of the Fermi level (methods run: r²SCAN) used 33 vCPU-minutes.", "A calculation may also rest on runs that weren't added for it."]}}